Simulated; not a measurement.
{"formula": "Dy3CuGeSe7", "space_group": "P6_3", "property": "point defect", "of": {"defect": "Ge vacancy"}, "method": {"name": "HSE06 supercell at one k-point, with the atoms held where r²SCAN left them after a search in PBEsol, and corrected for its size", "program": "VASP 6.6.1, with our DFT code for the band gap and the permittivities, and pydefect 0.10.1 for the correction"}, "notes": ["Charges from +2 to −4 were calculated, in a supercell of 48 atoms whose images lie 10.2 Å apart. There, at one mean-value k-point, away from Γ, VASP relaxed 44 defect structures with PBEsol, and then, with r²SCAN, the best at each charge that the defect held. A relaxation stops, often at its first step in the second functional, once it is predicted to gain under 4 meV more in the first or 8 meV in the second, and that gain is counted. One that runs out of steps may have up to 50 meV left. The size correction (after Kumagai and Oba) uses a static permittivity of 16.3 to 16.6 by axis.", "At a charge of −2 or above, the vacancy's holes can bond the anions around it in many ways. So further starting structures brought those anions together, or moved one towards the empty site. The most promising new structures, if any, were also relaxed in r²SCAN, and count where it finds them clearly lower. A still lower one isn't ruled out.", "The remaining notes are on the crystal's structure and ground state.", "Dy is calculated as trivalent, with its 4f electrons held in the core, so their moment and levels are left out. Its PAW file is pslibrary's, regenerated with an added f projector that was set by agreement with VASP.", "r²SCAN puts Cu's and Ag's filled d levels too high, so such a compound's gap is typically 0.6 to 1.1 eV too narrow, and can close."], "caution": "Some of these results are doubtful; see the notes after them.", "values": {"host_band_gap_eV": 2.04, "stable_charges": [2, 1, 0, -2, -4], "transition_levels": [{"charges": "+2/+1", "above_valence_band_eV": 0.69, "below_conduction_band_eV": 1.34}, {"charges": "+1/0", "above_valence_band_eV": 0.85, "below_conduction_band_eV": 1.19}, {"charges": "0/-2", "above_valence_band_eV": 0.98, "below_conduction_band_eV": 1.05}, {"charges": "-2/-4", "above_valence_band_eV": 1.48, "below_conduction_band_eV": 0.56}]}, "structure": {"cell": {"a": 10.234, "c": 6.168}, "sites": [["Dy", "6c", 0.1411, 0.3574, 0], ["Cu", "2a", 0, 0, 0.4271], ["Ge", "2b", "1/3", "2/3", 0.5832], ["Se", "2b", "1/3", "2/3", 0.2031], ["Se", "6c", 0.0931, 0.5719, 0.746], ["Se", "6c", 0.107, 0.262, 0.4485]], "relaxed_in": "r²SCAN", "starting_structure": "a measured one from the Crystallography Open Database"}, "ground_state": {"method": "r²SCAN", "program": "our DFT code", "energy_above_hull_meV_per_atom": 7, "magnetic_order_without_4f_moments": "none"}, "notes_on_the_results": {"notes": ["VASP then ran HSE06 on eight of the defect's structures and on the perfect cell, with the atoms held. Those are the states that were stable in r²SCAN or might become so, and the hybrid hasn't tested any other charge. The valence-band top is the perfect cell's highest level, moved by r²SCAN's step from its k-point to the true top, and the gap of 2.0 eV is HSE06's by our DFT code. The 4f electrons of Dy are held in the core, so any band edge, level or trapping that they would bring is left out.", "As the Fermi level rises through the gap, the defect's charge goes from +2 to +1, then 0, then −2, then −4. (+2/+1) lies 0.69 eV above the valence-band top and 1.34 eV below the conduction-band bottom. (+1/0) lies 0.85 eV above the valence-band top and 1.19 eV below the conduction-band bottom. (0/−2) lies 0.98 eV above the valence-band top and 1.05 eV below the conduction-band bottom. It takes more than one electron at once (negative U), and there the charge −1 lies 0.16 eV higher. (−2/−4) lies 1.48 eV above the valence-band top and 0.56 eV below the conduction-band bottom. It takes more than one electron at once (negative U), and there the charge −3 lies 0.18 eV higher.", "Counting from the valence-band top, the study from r²SCAN's energies, in the same gap, has (+2/+1) at 0.65 eV; (+1/−2) at 0.89 eV; (−2/−4) at 1.38 eV. Not all of that study's levels are settled.", "At a charge of −4, its 4 nearest Se (at first 2.36 Å away) move about 0.05 Å outwards. At a charge of −2, its 4 nearest Se (at first 2.36 Å away) move by up to 0.2 Å outwards and 0.6 Å inwards, and two Se have formed a bond of 2.41 Å. At a charge of 0, one Se atom nearby moves 1.9 Å, into the empty site, and then has 2 Se at 2.41 Å. At a charge of +1, with one unpaired electron and 53% of the atoms' spin on two Se, one Se atom nearby moves 2.3 Å, into the empty site, and then has 3 Se at 2.44 to 2.57 Å. At a charge of +2, one Se atom nearby moves 2.1 Å, into the empty site, and then has 3 Se at 2.41 Å.", "At a charge of +1 and +2 it has in effect become Se on Ge's site beside a vacancy of Se. No barrier to that change was calculated, so a plain vacancy may persist, with other levels. Only the nearest neighbours are listed, so longer bonds may be left out.", "The charge +1 is stable by only 0.08 eV, which is within this method's error, so it may not be stable at all."], "on_the_method": {"known_error": "This sort of defect wasn't checked systematically, but donors' levels deeper than 0.1 eV were 0.3 eV from measured ones on average, and anion vacancies' 0.5 eV."}}, "run_times": {"this_property": ["Our DFT code, r²SCAN single point (24 atoms, 36 k-points): 47 s on 4 vCPUs (AMD EPYC).", "Our DFT code, HSE06 single point with band energies (24 atoms, 45 k-points, bands at 2 k-points): 5.0 min on 32 vCPUs (AMD EPYC).", "Our DFT code, r²SCAN single point with band energies (24 atoms, 45 k-points, bands at 4 k-points): 56 s on 4 vCPUs (AMD EPYC).", "Our DFT code, r²SCAN DFPT Γ-point phonons, permittivity and Born charges with their ground state (24 atoms, 45 k-points, 288-point k-mesh for the field's response in a reduced basis): 59 min on 16 vCPUs (AMD EPYC).", "pydefect, finite-size charge corrections, 54 runs: 2 to 4 s each on 4 vCPUs (AMD EPYC), summing to 2.3 min.", "Its runs, timed or not, include those on the perfect crystal, and the semilocal search for the defect's structures."]}}